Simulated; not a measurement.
{"formula": "AuAsO4", "space_group": "C2/c", "property": "core-level shift in X-ray photoemission", "of": {"line": "As 3d", "reference": "arsenic, in space group 166"}, "method": {"name": "r²SCAN without spin–orbit coupling, with a core electron taken out of one atom in a supercell of 48 atoms, and the valence electrons relaxed (ΔSCF). Our own script subtracts the reference crystal's result", "program": "VASP 6.6.1, with our DFT code and pydefect 0.10.1 for a charged supercell's images", "known_error": "In our tests on 16 lines of oxides with a gap, 11 shifts were 0.4 to 1.5 eV above the measured ones, by 1.1 on average, and the others, which were Ti's and those of the narrow-gap Bi₂O₂Se, were up to 0.8 below them."}, "notes": ["The hole leaves the supercell charged. The screening part includes a correction of +0.58 eV for its periodic images, with the electrons' permittivity of 3.4 to 4.5 that our DFT code gives in r²SCAN.", "Where As is bonded to oxygen or fluorine, as here, its line is less sure than usual. In our tests on oxides, a second code's shifts differed from VASP's by 0.3 to 0.5 eV.", "Counted from the valence band's top, as the known error's measurements of such crystals are too, a shift tells as much of that top as of the atom's charge. Counted from the Fermi level, as most spectra are, the line would lie higher by up to that top's real distance from the conduction band. The top is r²SCAN's, whose error differs between kinds of state, so a small shift between two crystals with unlike tops may be the functional's.", "A positive shift is a higher binding energy than the reference's. The initial-state part is from the level's depth in the ground state, and the screening part is positive where the hole is screened less well than in the reference. Satellites, vibrations and surfaces are left out.", "The level's depth is from the crystal's own cell, and the screening part from two runs of the supercell with the same settings, with the hole and without. There the hole's atom is a species of its own, and the others may have softer PAW files.", "The reference was calculated at its measured structure.", "The remaining notes are on the crystal's structure and ground state.", "In our tests on compounds of Rh, Ir, Pd, Pt or Au with oxygen or a halogen, the gap in r²SCAN was typically 30 to 50% narrower than HSE06's, which may itself be too wide."], "caution": "Some of these results are doubtful; see the notes after them.", "structure": {"cell": {"a": 8.031, "b": 5.879, "c": 7.849, "beta": 96.33}, "sites": [["Au", "4c", 0.25, 0.25, 0], ["As", "4e", 0, 0.0658, 0.25], ["O", "8f", 0.0212, 0.2291, 0.0743], ["O", "8f", 0.1808, 0.0861, 0.7826]], "relaxed_in": "r²SCAN", "starting_structure": "a calculated one from the Materials Project"}, "values": {"binding_energy_from_the_valence_band_top_eV": 42.23, "binding_energy_shift_eV": 0.53, "initial_state_part_eV": -0.75, "screening_part_eV": 1.28, "counted_from": "the valence band's top", "reference_counted_from": "the Fermi level"}, "ground_state": {"method": "r²SCAN", "program": "our DFT code", "energy_above_hull_meV_per_atom": 0, "magnetic_order": "none"}, "notes_on_the_results": {"notes": ["In the supercell of the reference, arsenic, the hole raises the Fermi level by 0.2 eV, so these energies may all be too low by up to that much."]}, "run_times": {"this_property": ["Our DFT code, r²SCAN DFPT permittivity and Born charges with their ground state (12 atoms, 100 k-points, further k-points of its own for the field's response): 15 s on 16 vCPUs (AMD EPYC).", "pydefect, image-charge correction: 2 s on 4 vCPUs (AMD EPYC).", "Its runs, timed or not, include those on its reference."]}}